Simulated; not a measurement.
{"formula": "Eu3Sb4S9", "space_group": "Pnma", "property": "a calculation that gave no result", "of": "relaxed structure and ground state", "method": {"name": "r²SCAN", "program": "ABINIT 10.8.3", "in_general": "The crystal is relaxed with density functional theory in ABINIT, a plane-wave PAW code, using r²SCAN, a meta-GGA functional, with spin. DFT starts from a learned potential's guess (PET-MAD or PET-OMat) where that lies near the starting structure, and from the starting structure too where the guess goes far. A few collinear magnetic orders are tried wherever a moment survives, and the relaxation keeps the starting symmetry unless such an order lowers it. All this is at 0 K, for perfectly ordered crystals, without zero-point energy, spin–orbit coupling, a Hubbard U or long-range dispersion forces. ABINIT's PAW files are the JTH set, which was made with PBE."}, "notes": ["Its times may leave out other runs that it had begun."], "structure": {"relaxed_in": null, "starting_structure": "a measured one from the Crystallography Open Database", "before_relaxation": {"space_group": "Pnma", "cell": {"a": 16.495, "b": 4.031, "c": 23.843}, "sites": [["Eu", "4c", 0.057, 0.25, 0.2335], ["Eu", "4c", 0.1222, 0.25, 0.0543], ["Eu", "4c", 0.3259, 0.25, 0.1731], ["Sb", "4c", 0.0879, 0.25, 0.8936], ["Sb", "4c", 0.1681, 0.25, 0.5052], ["Sb", "4c", 0.2542, 0.25, 0.8208], ["Sb", "4c", 0.4714, 0.25, 0.894], ["S", "4c", 0.0394, 0.25, 0.6956], ["S", "4c", 0.1372, 0.25, 0.3486], ["S", "4c", 0.2498, 0.25, 0.59], ["S", "4c", 0.2533, 0.25, 0.9647], ["S", "4c", 0.2971, 0.25, 0.7237], ["S", "4c", 0.3653, 0.25, 0.3006], ["S", "4c", 0.4369, 0.25, 0.0672], ["S", "4c", 0.4384, 0.25, 0.4635], ["S", "4c", 0.4481, 0.25, 0.6381]]}}, "notes_on_the_results": {"notes": ["It was stopped before it finished."]}, "run_times": {"this_calculation": ["The learned potential PET-OMat, first guess at the structure, which DFT may not use (64 atoms): 12 s on 4 vCPUs (AMD EPYC).", "ABINIT, r²SCAN single point, unfinished, 2 runs (64 atoms, 6 k-points, spin-polarised, light settings): 3.4 to 8.0 h each on 32 vCPUs (AMD EPYC).", "Together these used 365 vCPU-hours."]}}